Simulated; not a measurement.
{"formula": "Na3Mg2SbSe6", "space_group": "C2/m", "property": "refractive index and optical absorption", "method": {"name": "r²SCAN by independent particles, moved to HSE06's gap, without excitons, local fields, phonons or spin–orbit coupling", "program": "dft", "known_error": "In our tests on 54 crystals with direct gaps over 1.2 eV, it missed the refractive index measured below the gap by 3% on average, while Abbe numbers were about a quarter too high, and absorption near the edge was often only half the measured."}, "notes": ["If p, d or f levels of Sb form a band edge, spin–orbit coupling mixes them, which can brighten a weak or forbidden transition, though not one that parity forbids, and can shrink the spread between polarisations.", "The onsets share the error of HSE06's gap. In our tests on 150 semiconductors to which it gave 1 to 4 eV, HSE06 missed the measured gap by 0.3 eV on average, and was up to about 1 eV too narrow in ionic ones.", "Coordinates of k are in the reciprocal axes of the conventional cell."], "caution": "Some of these results are doubtful; see the notes after them.", "structure": {"cell": {"a": 6.827, "b": 11.822, "c": 7.293, "beta": 108.18}, "sites": [["Na", "2a", 0, 0, 0], ["Na", "4g", 0, 0.3369, 0], ["Mg", "4h", 0, 0.1669, 0.5], ["Sb", "2d", 0, 0.5, 0.5], ["Se", "4i", 0.2471, 0, 0.715], ["Se", "8j", 0.2345, 0.3377, 0.7182]], "relaxed_in": "r²SCAN", "starting_structure": "a calculated one from the Alexandria database"}, "values": {"refractive_index_at_long_wavelengths": 2.61, "electronic_permittivity": 6.82, "refractive_index_at_589_nm": 2.63, "refractive_index_at_589_nm_by_polarisation": {"along c": 2.51, "along b": 2.63, "perpendicular to the bc plane": 2.75}, "birefringence_at_long_wavelengths": 0.246, "birefringence_at_589_nm": 0.246, "abbe_number": null, "onset_of_direct_absorption_at_1_per_μm_eV": 1.33, "onset_above_band_gap_eV": 0.22, "onset_of_direct_absorption_at_10_per_μm_eV": 1.67, "direct_absorption_at_589_nm_per_μm": 8.7, "efficiency_of_an_ideal_solar_cell_0.5_μm_thick_by_direct_absorption_percent": 26.3}, "ground_state": {"method": "r²SCAN", "program": "dft", "energy_above_hull_meV_per_atom": 7, "magnetic_order": "none"}, "notes_on_the_results": {"notes": ["Every transition is moved up by 0.47 eV, which makes the least direct gap 1.25 eV, as in HSE06. The band gap in HSE06 is 1.11 eV, and without phonons nothing is absorbed between the two.", "The transition across r²SCAN's least direct gap, at a point near k = (0.66, 0.02, −0.55), is forbidden or nearly so: its Kane energy 2|p|²/m is under 0.01 eV. No transition at that point up to 3.0 eV higher has a mean Kane energy of 1 eV.", "Some polarisation reaches 1 per μm at 1.32 eV, and at 1.49 eV all of them do, a spread of 0.17 eV. The first polarisation lies along a and the last nearly perpendicular to the ab plane, 85° apart.", "Up to 8 eV, the mean ε₂, smoothed by 0.1 eV, has peaks of 3.3 at 1.7 eV, 3.0 at 2.8 eV, 13 at 5.5 eV and 7.9 at 7.5 eV.", "Light of 589 nm lies above the direct gap, so the index there is the real part of a complex one, which we haven't tested and which can change fast with the wavelength. The mean index rises by 0.0878 from 656 to 486 nm, for an Abbe number of 18.6, which doesn't count, since the crystal absorbs at or near those wavelengths.", "Sunlight (AM1.5G) offers 44.0 mA/cm² above the band gap of 1.11 eV, of which a film 500 nm thick on a mirror, with no reflection at its front, absorbs 35.1 by direct transitions. With only the radiative loss of a perfect absorber with that gap, a film's efficiency would be 26.3%.", "Spin–orbit coupling, which is left out, narrows the least direct gap by 0.11 eV, and may move the onsets by as much.", "The remaining notes are on the crystal's structure and ground state.", "Without spin–orbit coupling, a narrow gap in r²SCAN of a compound of Sb, Te, Hg or Tl can be too wide as well as too narrow."]}, "run_times": {"this_property": ["HSE06 single point with band energies (12 atoms, 63 k-points, bands at 9 k-points): 43 s on 16 vCPUs (Intel Xeon).", "r²SCAN single point with independent-particle optics (12 atoms, 5×5×5 k-mesh, 132 bands, k·p interpolation between the k-points): 79 s on 4 vCPUs (Intel Xeon).", "r²SCAN single point with independent-particle optics (12 atoms, 5×5×5 k-mesh, 1 k-point for the optics, 18 empty bands): 29 s on 4 vCPUs (Intel Xeon).", "Together these used 19 vCPU-minutes."]}}